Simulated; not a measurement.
{"formula": "YbHgPb", "space_group": "P6_3/mmc", "property": "plasma frequency and Fermi velocity", "method": {"name": "r²SCAN", "program": "The DFT code and BoltzTraP2 26.3.1", "known_error": "In our tests on 28 metals, its plasma frequencies missed the measured ones by 13% in the median and were mostly too high, most of all in the magnets Fe and FeSn, at 1.7 and 2.6 times the measured."}, "notes": ["BoltzTraP2 interpolated the bands from 12506 irreducible k-points. The sums over the Fermi surface are at 300 K, without spin–orbit coupling. The plasma frequency is Drude's, unscreened. All electrons are taken to have one mean free path λ, which isn't calculated. Correlations that make electrons heavier are left out.", "The remaining notes are on the crystal's structure and ground state.", "A real form can lie above another if it is made at high pressure or temperature. DFT can also misrank two forms, as r²SCAN puts rutile above anatase, and hcp Co above bcc.", "r²SCAN binds trivalent Yb too weakly, by about 0.6 eV for each Yb atom beyond its usual error, and divalent YbCl₂ by 0.4, in our tests against measurement. It also puts Yb's filled 4f levels too high, which narrows the gap of a compound of divalent Yb or closes it."], "caution": "The crystal's structure or ground state is in some doubt; see the notes after the results.", "values": {"plasma_frequency_eV": 5.02, "rms_fermi_velocity_1e5_m_per_s": 5.98, "resistivity_times_mean_free_path_1e-16_ohm_m2": 12.6, "lowest_plasma_frequency_eV": 5.0, "highest_plasma_frequency_eV": 5.02, "resistivity_times_mean_free_path_along_best_axis_1e-16_ohm_m2": 11.3, "resistivity_times_mean_free_path_along_worst_axis_1e-16_ohm_m2": 13.3}, "structure": {"cell": {"a": 5.083, "c": 7.201}, "sites": [["Yb", "2a", 0, 0, 0], ["Hg", "2c", "1/3", "2/3", 0.25], ["Pb", "2d", "1/3", "2/3", 0.75]], "relaxed_in": "r²SCAN", "starting_structure": "a calculated one from the Materials Project"}, "ground_state": {"method": "r²SCAN", "program": "dft", "energy_above_hull_meV_per_atom": 111, "magnetic_order": "none"}, "notes_on_the_results": {"notes": ["The plasma frequency is 5.02 eV in the ab plane and 5.00 along c, with a root mean square of 5.02. On their own k-mesh, these sums have 0.72 states per eV and atom at the Fermi level.", "The resistivity times λ is 13.3 × 10⁻¹⁶ Ω m² in the ab plane and 11.3 along c, with a harmonic mean of 12.6.", "The remaining notes are on the crystal's structure and ground state.", "Another structure of this formula, one built by analogy with a form of EuHgPb, in space group P6_3mc, lies 77 meV per atom below the crystal.", "Spin–orbit coupling takes the ground state's density of states at the Fermi level from 0.74 to 1.58 per eV per atom. So large a change may come from a sharp peak, and is then unreliable."]}, "run_times": {"this_property": ["r²SCAN single point with band energies, 2 runs (6 atoms, 384 k-points): 19 s (bands at 48 k-points) and 25 s (bands at 105 k-points) on 4 vCPUs (AMD EPYC).", "r²SCAN single point with band energies, 20 runs (6 atoms, 384 k-points): from 12 s (bands at 320 k-points) to 86 s (bands at 1,564 k-points) on 16 vCPUs (AMD EPYC), summing to 12 min.", "BoltzTraP2, band interpolation and Boltzmann transport, 5 runs (6 atoms): from 29 s (18 bands, 48 irreducible k-points) to 63 s (18 bands, 1,651 irreducible k-points) on 4 vCPUs, summing to 3.5 min.", "BoltzTraP2, band interpolation and Boltzmann transport, 2 runs (6 atoms, 18 bands): 2.4 min (4,617 irreducible k-points) and 24 min (12,506 irreducible k-points) on 32 vCPUs.", "Together these used 18 vCPU-hours."]}}